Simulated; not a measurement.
{"formula": "PdH", "space_group": "Fm-3m", "property": "the elastic constants, and the bulk, shear and Young's moduli, in a hybrid", "method": {"name": "small strains in a hybrid, starting from the crystal as relaxed in B3LYP", "program": "dft", "run_in": "B3LYP", "as_run": ["The DFT code strained the relaxed crystal in B3LYP. Its stresses are corrected for a coarse k-mesh by runs of r²SCAN. r²SCAN has next to no gap there, so that correction is rough. With unscreened exchange a metal's shear constants may be further off."], "in_general": "The crystal is strained slightly along each independent direction, in the hybrid that relaxed it and its own magnetic order. Each cell's atoms are relaxed on a coarse k-mesh, and r²SCAN's change of stress on a fine one corrects for that, except in a magnetic or correlated insulator, or where a strain nearly closes r²SCAN's gap. The moduli are Hill's means at 0 K. The DFT code relaxes the crystal and each strained cell's atoms, and gives the stresses. Our own scripts combine them and fit the constants.", "caveats": ["Those differ slightly, which adds to the error of any difference between the runs, and can by itself fail a check."]}, "caution": "Some of these results are doubtful; see the notes after them.", "values": {"bulk_modulus_in_GPa": 159, "shear_modulus_in_GPa": 23, "Young's_modulus_in_GPa": 65}, "structure": {"cell": {"a": 4.167}, "sites": [["Pd", "4a", 0, 0, 0], ["H", "4b", 0.5, 0.5, 0.5]], "relaxed_in": "B3LYP", "starting_structure": "a measured one from the Crystallography Open Database"}, "notes_on_the_results": {"notes": ["The DFT code strained the relaxed crystal in B3LYP. Its stresses are corrected for a coarse k-mesh by runs of r²SCAN. r²SCAN has next to no gap there, so that correction is rough. With unscreened exchange a metal's shear constants may be further off.", "Elastic constants in GPa (atoms relaxed under strains of about 2%): C₁₁ = 163, C₁₂ = 157, C₄₄ = 63.2.", "A polycrystal, by Hill's mean: bulk modulus 159 GPa, shear modulus 22.8 GPa, Young's modulus 65.2 GPa, Poisson's ratio 0.43. The crystal is so anisotropic that the mean is only a rough guide, since Reuss's and Voigt's bounds put the shear modulus between 6.5 and 39.0 GPa.", "With 3,375 k-points on the coarse mesh in place of 2,197, the bulk and shear moduli are 159 and 20.9 GPa, and single strains' stiffnesses move by up to 24%.", "Held at the hybrid's lattice and not its own, and with its atoms relaxed, r²SCAN gives a bulk modulus of 146 GPa and a shear modulus of 24.7 GPa."], "on_the_method": {"caveats": ["With 3,375 k-points on the coarse mesh in place of 2,197, the bulk and shear moduli are 159 and 20.9 GPa, and single strains' stiffnesses move by up to 24%."]}}, "run_times": {"this_calculation": ["r²SCAN relaxation in a fixed cell for the elastic constants (2 atoms, 28×28×28 k-mesh, 1 step): 4 s on 4 vCPUs (AMD EPYC).", "r²SCAN relaxation in a fixed cell for the elastic constants, 2 runs (2 atoms, 28×28×28 k-mesh, 1 step): 5 to 10 s each on 16 vCPUs (AMD EPYC).", "B3LYP relaxation in a fixed cell for the elastic constants, 2 runs (2 atoms, 13×13×13 k-mesh, 1 step): 21 to 65 s each on 16 vCPUs.", "r²SCAN single point for the elastic constants, 4 runs (2 atoms): from 3 s to 10 s (both of those: 13×13×13 k-mesh) on 4 vCPUs, summing to 21 s.", "r²SCAN single point for the elastic constants, 2 runs (2 atoms, 28×28×28 k-mesh): 9 to 23 s each on 4 vCPUs.", "B3LYP single point for the elastic constants, 2 runs (2 atoms, 15×15×15 k-mesh): 67 s to 2.6 min each on 16 vCPUs (AMD EPYC).", "Together these used 90 vCPU-minutes."]}}